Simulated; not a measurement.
{"formula": "ZrSnGe2O7", "space_group": "C2", "property": "Mössbauer parameters", "of": {"nucleus": "119Sn"}, "method": {"name": "r²SCAN", "program": "dft", "known_error": "In our tests its isomer shifts missed 27 measured ones by 0.12 mm/s on average, and its splittings were typically a quarter off, and too large for tin(II)."}, "notes": ["The parameters are for atoms at rest. Velocities are for the γ ray of 23.87 keV. The splitting has the sign of eQVzz, for the excited level's tabulated quadrupole moment Q of −132 mb (Stone, IAEA, INDC(NDS)-0833, 2021).", "The isomer shift is against CaSnO₃ or SnO₂, from the density at the nucleus by a straight line that is fitted to the measured shifts of 27 sites. How well it ranks similar crystals hasn't been tested.", "Spin–orbit coupling is left out, which can move the gradients at and beside Sn. In our tests it moved some heavy elements' by next to nothing, and Bi's in Bi₂Se₃ by over half.", "The remaining notes are on the crystal's structure and ground state.", "The gap in r²SCAN is typically 20 to 30% too narrow, by our tests."], "structure": {"cell": {"a": 7.2, "b": 8.723, "c": 4.869, "beta": 100.3}, "sites": [["Zr", "2a", 0, 0, 0], ["Sn", "2a", 0, 0.4004, 0], ["Ge", "4c", 0.2196, 0.6837, 0.432], ["O", "2b", 0, 0.6179, 0.5], ["O", "4c", 0.1255, 0.1995, 0.2478], ["O", "4c", 0.1892, 0.849, 0.2248], ["O", "4c", 0.1984, 0.0336, 0.7517]], "relaxed_in": "r²SCAN", "starting_structure": "a calculated one from the Open Quantum Materials Database"}, "values": {"sites": {"Sn": {"isomer_shift_mm_per_s": 4.1, "quadrupole_splitting_mm_per_s": -1.4, "Vzz_1e21_V_per_m2": 15.6, "asymmetry": 0.72, "Vzz_axis": "at 82° to its shortest bond (to O)"}}}, "ground_state": {"method": "r²SCAN", "program": "dft", "energy_above_hull_meV_per_atom": 94, "magnetic_order": "none"}, "notes_on_the_results": {"notes": ["By Löwdin's projections, Sn's valence shell holds 1.83 s and 1.14 p electrons, of which the p orbital along the axis of Vzz holds 0.31 electrons, and the two across it 0.41 each on average. These counts move charge from anions to cations, so they compare only between sites with like neighbours, and to about 0.03 electron. In our tests an imbalance of under 0.2 electron followed the gradient poorly. In a few test crystals an s electron was worth about +3.6 mm/s of shift, and a p electron −0.4."]}, "run_times": {"this_property": ["r²SCAN single point with electric field gradients (11 atoms, 288 k-points): 26 s on 4 vCPUs (AMD EPYC).", "r²SCAN single point (11 atoms, 288 k-points): 34 s on 4 vCPUs (AMD EPYC).", "Together these used 4.0 vCPU-minutes."]}}